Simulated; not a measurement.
{"formula": "Co2FeS4", "space_group": "Fd-3m", "property": "lattice thermal conductivity", "of": {"temperature_K": 300}, "method": {"name": "the phonons' Boltzmann equation with three-phonon, four-phonon and isotope scattering but none by spins, and wave-like tunnelling between branches, on forces from r²SCAN", "program": "The DFT code, phono3py 4.13 and FourPhonon 1.3, with our own scripts for the force constants", "known_error": "In our test of r²SCAN near 300 K on 44 crystals that are bonded in three dimensions, it lay typically 13% above single crystals' measured values and 50% above polycrystals', and one in ten was off by a factor of 2. None of those was a metal or a magnet, or held hydrogen."}, "notes": ["The conductivity is a mean over directions, for the perfect lattice as it is at 0 K, whether or not that survives to this temperature.", "The force constants were fitted to the forces in 44 randomly displaced supercells, without the long-range forces of Born charges, for which the crystal's gap in r²SCAN is too narrow.", "The forces are those of the antiferromagnetic state that was calculated, at 0 K. Heat that the spins carry is left out, and so is their scattering of phonons. That scattering would lower the lattice's part, above all where the spins are disordered. In our test at 300 K, MnF₂, MnO and MnTe, and NiO and Fe₂O₃ with a U, came out at 0.7 to 1.4 times their measured conductivities, but Cr₂O₃ at 3.4 times.", "The strongest bonds set the cubic forces' share, which says little of a loosely held atom.", "The carriers' medians are weighted by the heat that each mode carries, and that of the free path needn't be the product of the other two. These medians follow whichever modes still carry the heat, so more scattering can raise them.", "Branches are counted from the lowest at each wavevector.", "The phonons' mesh has 729 wavevectors, and a listed mode's share of the heat is that of all its equivalent wavevectors together. The modes nearest Γ also stand for the longer waves that the mesh misses, so their shares, and those of the lowest frequencies, depend on the mesh.", "Tunnelling between branches is in the conductivity, and is left out of the shares of the heat and of the medians.", "The crystal is taken as perfectly ordered, and any mixing of its elements on one kind of site, as in a solid solution, would usually lower the conductivity, and greatly if their masses differ widely.", "The heat capacity and the diffusivity too are the vibrations' alone.", "Wavevectors q are in the reciprocal axes of the conventional cell.", "The remaining notes are on the crystal's structure and ground state.", "r²SCAN's large moments can open a gap in a chalcogenide or pnictide of Fe, Co or Ni that is really a metal, as FeSe is, though a real gap may also be over twice as wide.", "r²SCAN can choose the wrong magnetic order, or give one to a crystal that really has none."], "caution": "The crystal's structure or ground state is in some doubt; see the notes after the results.", "values": {"conductivity_W_per_m_K": 15, "isotopically_pure_conductivity_W_per_m_K": 15, "conductivity_in_100_nm_grains_W_per_m_K": 8.2, "frequency_below_which_heat_is_carried_in_100_nm_grains_cm-1": {"50%": 97, "90%": 238}, "percent_of_heat_by_the_lowest_three_branches_in_100_nm_grains": 65, "lattice_thermal_diffusivity_mm2_per_s": 6.5, "isochoric_heat_capacity_MJ_per_m3_K": 2.34, "heat_carriers": {"median_free_path_nm": 74, "median_speed_km_per_s": 3.2, "median_lifetime_ps": 21, "percent_of_heat_capacity_that_carries_half_the_heat": 1.1}, "frequency_below_which_heat_is_carried_cm-1": {"50%": 76, "90%": 195}, "percent_of_heat_by_frequency_cm-1": {"0 to 25": 7, "25 to 50": 25, "50 to 75": 16, "75 to 100": 24, "100 to 125": 9, "125 to 150": 3, "150 to 175": 2, "175 to 200": 4, "200 to 225": 3, "225 to 250": 2, "over 250": 5}, "percent_of_heat_by_branch": {"1": 21, "2": 30, "3": 29, "4": 2, "5": 3, "6": 0, "7 to 42": 16}, "modes_that_carry_the_most_heat": [{"branch": 3, "at": "q = (1/9, 1/9, 1/9)", "equivalent_wavevectors": 8, "frequency_cm-1": 42, "speed_km_per_s": 6.2, "lifetime_ps": 80, "percent_of_heat": 7.8}, {"branch": 3, "at": "q = (1/3, 1/9, 1/9)", "equivalent_wavevectors": 24, "frequency_cm-1": 77, "speed_km_per_s": 5.7, "lifetime_ps": 24, "percent_of_heat": 4.1}, {"branch": 3, "at": "q = (2/9, 0, 0)", "equivalent_wavevectors": 6, "frequency_cm-1": 46, "speed_km_per_s": 5.9, "lifetime_ps": 55, "percent_of_heat": 3.4}, {"branch": 3, "at": "q = (2/9, 2/9, 0)", "equivalent_wavevectors": 12, "frequency_cm-1": 66, "speed_km_per_s": 5.7, "lifetime_ps": 34, "percent_of_heat": 3.3}, {"branch": 2, "at": "q = (1/9, 1/9, 1/9)", "equivalent_wavevectors": 8, "frequency_cm-1": 21, "speed_km_per_s": 3.1, "lifetime_ps": 130, "percent_of_heat": 3.3}, {"branch": 1, "at": "q = (1/9, 1/9, 1/9)", "equivalent_wavevectors": 8, "frequency_cm-1": 21, "speed_km_per_s": 3.1, "lifetime_ps": 130, "percent_of_heat": 3.3}, {"branch": 1, "at": "q = (2/9, 0, 0)", "equivalent_wavevectors": 6, "frequency_cm-1": 27, "speed_km_per_s": 3.4, "lifetime_ps": 120, "percent_of_heat": 2.5}, {"branch": 2, "at": "q = (2/9, 0, 0)", "equivalent_wavevectors": 6, "frequency_cm-1": 27, "speed_km_per_s": 3.4, "lifetime_ps": 120, "percent_of_heat": 2.5}], "heat_capacity_weighted_anharmonic_linewidth_percent_of_frequency": 0.62, "cubic_forces_at_classical_thermal_displacements_percent_of_harmonic": 19, "four_phonon_percent_of_heat_carrying_phonons_scattering": 5, "tunnelling_percent_of_conductivity": 2}, "structure": {"origin_choice": 2, "cell": {"a": 9.522}, "sites": [["Co", "16c", 0, 0, 0], ["Fe", "8b", 0.375, 0.375, 0.375], ["S", "32e", 0.2371, 0.2371, 0.2371]], "relaxed_in": "r²SCAN", "starting_structure": "a calculated one from the Open Quantum Materials Database"}, "ground_state": {"method": "r²SCAN", "program": "dft", "energy_above_hull_meV_per_atom": 21, "magnetic_order": "antiferromagnetic", "kind_of_order_is_decided_in_this_method": false}, "notes_on_the_results": {"notes": ["The conductivity would be 5% higher without four-phonon scattering, and 1% lower in the relaxation-time approximation.", "Our own correction for the longest sound waves, which phono3py's mesh samples poorly, gives 12% of the conductivity.", "The grains' walls are taken to scatter every phonon. The conductivity in grains includes 0.31 W/(m K) of tunnelling, which was calculated again with the walls' scattering added to the modes' widths.", "By the fitted force constants, the lowest optical mode at Γ is 148 cm⁻¹, with 79% of its kinetic energy on Fe and 21% on S; and the lowest mode of the waves that double the cell, at L, is 78 cm⁻¹, moving the atoms mostly across the wavevector, with 45% of its kinetic energy on S, 38% on Co and 17% on Fe. A mode can be low because its atoms are heavy, so these shares needn't show which atom is held most loosely.", "A separate calculation of its harmonic spectrum, by frozen waves, found no imaginary mode at its own wavevectors.", "The remaining notes are on the crystal's structure and ground state.", "The magnetic order is undecided, since the states that were compared may fill their orbitals differently.", "A distortion to a lower symmetry strains the crystal by up to 0.5% and shifts atoms by up to 0.01 Å, which is averaged out in the structure that is given."]}, "run_times": {"this_property": ["Drawing of randomly displaced supercells: 1 s on 4 vCPUs (AMD EPYC).", "r²SCAN single point, 48 runs (spin-polarised): from 75 s (42 atoms, 36 k-points) to 9.5 min (70 atoms, 50 k-points) on 16 vCPUs (AMD EPYC), summing to 2.6 h.", "phono3py and FourPhonon, phonon Boltzmann transport with three-phonon scattering and randomly sampled four-phonon processes, after a fit of force constants to given forces (14 atoms, 729 three-phonon q-points): 98 s on 16 vCPUs (AMD EPYC).", "Together these used 42 vCPU-hours."]}}